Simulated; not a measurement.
{"formula": "La2ScIn2", "space_group": "C2/m", "property": "relaxed structure and formation energy", "method": {"name": "r²SCAN", "program": "dft", "known_error": "On alloys and other crystals with few anions or none in our tests, it missed measured formation enthalpies by 0.05 eV per atom and volumes by 1.5% on average. Its competing phases and elements may have used any of our builds. Put on one zero, their energies agreed within 0.13 meV per atom in nine of ten, but about one magnetic run in fifty ended in another state."}, "notes": ["A learned potential took the relaxation's first steps, and DFT finished it. No distortion of lower symmetry was looked for, except any that an order of spins or orbitals brings, so the crystal may be unstable against one.", "The hull is built from a list of measured and predicted phases of these elements, in the same method. Most of those were relaxed by a learned potential and then loosely by DFT, which in a few left the potential's cell as it was.", "In our tests the cohesive energies of 22 transition metals missed by 0.4 eV per atom on average, and a compound carries its elements' errors in proportion.", "The states at the Fermi level are averaged over about 0.1 eV.", "A label such as La1 counts that element's sites, in the structure's order.", "The formation energy is relative to double hcp La, hcp Sc (ferromagnetic in r²SCAN, unlike the real metal; the moments lower that metal by about 40 meV per Sc atom) and tetragonal In.", "Our list of phases has no other structure of this formula, so none was compared.", "r²SCAN can give a metal moments that are too large, or that the real one lacks, and can choose the wrong order."], "caution": "Some of these results are doubtful; see the notes after them.", "structure": {"cell": {"a": 12.547, "b": 4.818, "c": 11.797, "beta": 118.58}, "sites": [["La", "4i", 0.0105, 0, 0.1784], ["La", "4i", 0.1861, 0, 0.6008], ["Sc", "4i", 0.2809, 0, 0.1305], ["In", "4i", 0.3665, 0, 0.9312], ["In", "4i", 0.4835, 0, 0.6151]], "relaxed_in": "r²SCAN", "before_relaxation": {"source": "a calculated one from the Alexandria database", "space_group": "C2/m", "cell": {"a": 12.264, "b": 4.881, "c": 11.829, "beta": 118.86}, "sites": [["La", "4i", 0.0133, 0, 0.1787], ["La", "4i", 0.1841, 0, 0.604], ["Sc", "4i", 0.285, 0, 0.1275], ["In", "4i", 0.3634, 0, 0.9253], ["In", "4i", 0.4771, 0, 0.6128]]}}, "values": {"formation_energy_eV_per_atom": -0.515, "energy_above_hull_meV_per_atom": 45, "cohesive_energy_eV_per_atom": 3.85, "band_gap_eV": 0.0, "states_at_fermi_level_per_eV_per_atom": 0.69, "unenhanced_sommerfeld_coefficient_mJ_per_K2_per_mol_of_atoms": 1.62, "density_g_per_cm3": 5.86, "volume_Å3_per_atom": 31.32, "magnetic_order": "ferromagnetic", "kind_of_order_is_decided_in_this_method": false, "net_moment_μB_per_formula_unit": 0.31, "dimensions_of_bonding": 3, "is_polar": false, "nearest_neighbours_Å": {"Sc–In": 2.91, "In–In": 2.94, "La–In": 3.4}, "neighbours": {"La1": "6 In (2 at 3.40, 2 at 3.43 and 2 at 3.54 Å), 4 Sc (2 at 3.59, 1 at 3.70 and 1 at 3.73 Å) and 3 La (1 at 4.09 and 2 at 4.19 Å)", "La2": "6 In at 3.41 to 3.65 Å, 2 Sc at 3.84 Å and 5 La (1 at 4.10, 2 at 4.19 and 2 at 4.20 Å)", "Sc": "4 In (2 at 2.91, 1 at 3.02 and 1 at 3.04 Å), 6 La at 3.59 to 3.84 Å and 2 Sc at 3.69 Å", "In1": "3 Sc (2 at 2.91 and 1 at 3.02 Å), 1 In at 2.94 Å and 5 La (2 at 3.43, 1 at 3.45 and 2 at 3.54 Å)", "In2": "1 In at 2.94 Å, 1 Sc at 3.04 Å and 7 La at 3.40 to 3.65 Å"}, "lowest_mixture_of_other_formulas": [{"formula": "La5In3", "space_group": "I4/mcm", "share_of_atoms": 0.4, "formation_energy_eV_per_atom": -0.547, "structure_is_by_analogy": true}, {"formula": "LaIn", "space_group": "I4/mmm", "share_of_atoms": 0.3, "formation_energy_eV_per_atom": -0.66, "structure_is_from": "our own calculations"}, {"formula": "Sc2In", "space_group": "P6_3/mmc", "share_of_atoms": 0.3, "formation_energy_eV_per_atom": -0.477, "structure_is_from": "the Materials Project"}], "energy_above_that_mixture_meV_per_atom": 45}, "notes_on_the_results": {"notes": ["The magnetic order is undecided, since the lowest states are too close to rank with confidence."]}, "run_times": {"relaxation_and_ground_state": ["The learned potential PET-MAD, first guess at the structure, which DFT may not use (10 atoms): 10 s on 4 vCPUs (Intel Xeon).", "r²SCAN single point, 2 runs (10 atoms): 17 s (120 k-points, light settings) and 21 s (30 k-points, spin-polarised) on 4 vCPUs (AMD EPYC).", "r²SCAN single point, 21 runs: from 12 s (10 atoms, 120 k-points, spin-polarised, light settings) to 2.8 min (40 atoms, 48 k-points, spin-polarised, light settings) on 16 vCPUs (AMD EPYC), summing to 16 min.", "r²SCAN relaxation, 2 runs (10 atoms, 144 k-points): 19 s (6 steps) and 39 s (spin-polarised, 5 steps) on 16 vCPUs (AMD EPYC).", "r²SCAN single point with band energies (10 atoms, 300 k-points, bands at 241 k-points, spin-polarised): 62 s on 16 vCPUs (AMD EPYC).", "Together these used 4.8 vCPU-hours."]}}